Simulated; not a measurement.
{"formula": "BaY4Si5O17", "space_group": "P2_1/m", "property": "point defect", "of": {"defect": "K on Ba's site"}, "method": {"name": "HSE06 supercell at one k-point, with the atoms held where r²SCAN left them after a search in PBEsol, and corrected for its size", "program": "VASP 6.6.1, with our DFT code for the band gap and the permittivities, and pydefect 0.10.1 for the correction", "known_error": "Only two deep acceptors' levels were checked, which were 0.06 and 0.13 eV deeper than measured; it binds localised holes less deeply than our study in r²SCAN, by up to 2 eV in the widest gaps."}, "notes": ["Charges from +1 to −1 were calculated, in a supercell of 162 atoms whose images lie 10.0 Å apart. There, at one mean-value k-point, away from Γ, VASP relaxed ten defect structures with PBEsol, and then, with r²SCAN, the best at each charge that the defect held. A relaxation stops, often at its first step in the second functional, once it is predicted to gain under 4 meV more in the first or 8 meV in the second, and that gain is counted. One that runs out of steps may have up to 50 meV left. The size correction (after Kumagai and Oba) uses a static permittivity of 8.8 to 10.8 by axis.", "Only the nearest neighbours are listed, so longer bonds may be left out.", "The remaining notes are on the crystal's structure and ground state.", "The gap in r²SCAN is typically 20 to 30% too narrow, by our tests."], "caution": "Some of these results are doubtful; see the notes after them.", "structure": {"cell": {"a": 5.542, "b": 19.794, "c": 6.881, "beta": 106.65}, "sites": [["Ba", "2e", 0.2433, 0.25, 0.3107], ["Y", "4f", 0.3011, 0.0389, 0.6182], ["Y", "4f", 0.3523, 0.6584, 0.0185], ["Si", "2e", 0.0644, 0.25, 0.7807], ["Si", "4f", 0.1968, 0.0608, 0.0956], ["Si", "4f", 0.2284, 0.6358, 0.4927], ["O", "2a", 0, 0, 0], ["O", "2e", 0.3559, 0.25, 0.9186], ["O", "2e", 0.8665, 0.25, 0.9142], ["O", "4f", 0.0184, 0.1837, 0.6304], ["O", "4f", 0.0437, 0.1284, 0.1151], ["O", "4f", 0.1031, 0.5635, 0.5188], ["O", "4f", 0.3624, 0.6735, 0.703], ["O", "4f", 0.3696, 0.0732, 0.9412], ["O", "4f", 0.3741, 0.0342, 0.3131], ["O", "4f", 0.4194, 0.6295, 0.3516]], "relaxed_in": "r²SCAN", "starting_structure": "a calculated one from the Materials Project"}, "values": {"host_band_gap_eV": 6.64, "stable_charges": [0, -1], "further_charges_may_be_stable": true, "transition_levels": [{"charges": "0/-1", "above_valence_band_eV": 0.76, "below_conduction_band_eV": 5.88}]}, "ground_state": {"method": "r²SCAN", "program": "our DFT code", "energy_above_hull_meV_per_atom": 0, "magnetic_order": "none"}, "notes_on_the_results": {"notes": ["VASP then ran HSE06 on two of the defect's structures and on the perfect cell, with the atoms held. Those are the states that were stable in r²SCAN or might become so, and the hybrid hasn't tested any other charge. The valence-band top is the perfect cell's highest level, moved by r²SCAN's step from its k-point to the true top, and the gap of 6.6 eV is HSE06's by our DFT code.", "As the Fermi level rises through the gap, the defect's charge goes from 0 to −1. (0/−1) lies 0.76 eV above the valence-band top and 5.88 eV below the conduction-band bottom. No positive state was found to be stable in the gap (but no starting structure put a second hole into the first one's distortion).", "Counting from the valence-band top, the study from r²SCAN's energies, in the same gap, has (0/−1) at 1.58 eV. That study's energy at a charge of 0 isn't plain r²SCAN's, whose self-interaction tends to spread a carrier. The trapped hole's energy is taken from its orbital, as calculated in the same structure without that carrier.", "At a charge of −1, it has 8 O at 2.74 to 3.14 Å, where Ba had 8 O at 2.68 to 3.11 Å. At a charge of 0, with one unpaired electron and 76% of the atoms' spin on one O, it has 8 O at 2.68 to 3.14 Å, where Ba had 8 O at 2.68 to 3.11 Å.", "With self-interaction taken out, the study in r²SCAN traps a hole 1.58 eV from the valence-band top, at a charge of 0. Methods can differ by half an eV or more on such a carrier, even on one structure.", "HSE06 often makes so wide a gap too narrow, by a few tenths of an eV or, in the widest, by over 2 eV, so levels may lie further from one edge or both than is given, and one just inside the true gap may be missed."]}, "run_times": {"this_property": ["Our DFT code, r²SCAN single point (54 atoms, 12 k-points): 11 s on 16 vCPUs (AMD EPYC).", "Our DFT code, HSE06 single point with band energies (54 atoms, 10 k-points, bands at 2 k-points): 4.4 min on 32 vCPUs (AMD EPYC).", "Our DFT code, r²SCAN single point with band energies (54 atoms, 24 k-points, bands at 4 k-points): 20 s on 16 vCPUs (AMD EPYC).", "Our DFT code, r²SCAN DFPT Γ-point phonons, permittivity and Born charges with their ground state (54 atoms, 12 k-points, further k-points of its own for the field's response): 5.2 min on 16 vCPUs (AMD EPYC).", "pydefect, finite-size charge corrections, 19 runs: 2 to 6 s each on 4 vCPUs, summing to 69 s.", "Its runs, timed or not, include those on the perfect crystal, and the semilocal search for the defect's structures."]}}